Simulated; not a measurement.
{"formula": "Ca2In3Ga2", "space_group": "C2/m", "property": "optical response and colour of a metal", "method": {"name": "r²SCAN", "program": "dft", "known_error": "In our tests on 21 metals, its reflectance near 633 nm missed the measured one by 4 percentage points in the median, but by 19 to 28 in copper, TiN and AuAl₂, and in an earlier test by 38 in VN."}, "notes": ["The spectrum is that of independent particles, without local fields or spin–orbit coupling. The free electrons' damping isn't calculated, but taken as 0.1 eV. The transitions between bands are smeared by 0.1 eV, and their lifetimes, which would smooth peaks and dips, are left out.", "A reflectance is a flat surface's at normal incidence, and the colour is that of its mirror reflection in daylight. They and ε are means over polarisations. The film is free-standing and has that mean ε, and the sunlight is AM1.5G. The sphere is far smaller than the wavelength, and a value for a range is a mean over photon energy.", "The lowest plasmon is taken as the first energy at which ε₁ rises through zero with an ε₂ under 2, or under 5 if that zero is sharp. The strongest peak of energy loss can lie far higher. Over 8 eV ε₁ often grazes zero, so the plasmon can be many eV wide, and another zero could have counted. Its energy hasn't been tested against measurement."], "structure": {"cell": {"a": 11.082, "b": 4.472, "c": 6.955, "beta": 97.16}, "sites": [["Ca", "4i", 0.375, 0, 0.6658], ["In", "2a", 0, 0, 0], ["In", "4i", 0.31, 0, 0.1553], ["Ga", "4i", 0.0853, 0, 0.6386]], "relaxed_in": "r²SCAN", "starting_structure": "a calculated one from the Alexandria database"}, "values": {"unscreened_plasma_energy_of_free_electrons_eV": 5.12, "least_unscreened_plasma_energy_over_polarisations_eV": 3.94, "polarisation_of_plasmon_and_onset": "in the direction in which the crystal conducts best", "lowest_plasmon_eV": 11.93, "interband_onset_eV": null, "reflectance_percent": {"450 nm": 65, "550 nm": 68, "633 nm": 69, "650 nm": 69}, "permittivity_at_633_nm": {"ε1": -14, "ε2": 27}, "interband_ε2": {"0.5 eV": 44, "0.75 eV": 46, "1 eV": 41, "1.25 eV": 39, "1.5 eV": 33, "2 eV": 25, "3 eV": 11, "5 eV": 4.6}, "plasmonic_quality_−ε1/ε2_at_633_nm": 0.53, "colour_CIELAB": {"L*": 86, "a*": 0, "b*": 2, "C*": 2}, "sunlight_absorbed_by_an_opaque_piece_percent": 32, "daylight_through_a_10_nm_film_percent": 19, "width_of_hyperbolic_range_eV": 0.0, "absorption_of_a_small_sphere_in_water_um2_per_um3": {"400 to 700 nm": 14, "700 to 1350 nm": 3.7}, "mean_interband_ε2_from_800_to_2500_nm": 41}, "ground_state": {"method": "r²SCAN", "program": "dft", "energy_above_hull_meV_per_atom": 84, "magnetic_order": "none"}, "notes_on_the_results": {"notes": ["The free electrons' plasma energy is 5.12 eV (5.9 at 38° from a, 5.3 along b and 3.9 at 31° from c). The plasmon is given for light polarised in the direction in which the crystal conducts best. With the transitions between bands, the lowest plasmon lies at 11.93 eV, where that polarisation's ε₁ rises through zero and ε₂, with the free electrons' part, is 0.17.", "For light polarised in the direction in which the crystal conducts best, the ε₂ of the transitions between bands is already over 1 at 0.3 eV, the lowest energy that is looked at, so no onset is given. A clear window, in which it stays under 1 just above the plasmon, is looked for only where the plasmon lies under 5 eV.", "At 633 nm, depending on the polarisation, the reflectance runs from 68 to 70%, a contrast of 2 points.", "The absorption of a small sphere of it in water has no strong, clear peak between 0.5 and 5 eV, but rises to 112 μm² per μm³ by 5 eV. The sphere's plasmon needs ε₁ near −3.5 and a small ε₂.", "From 0.54 eV to 1.33 eV, ε₁ is negative for one polarisation and positive for another. But to count as hyperbolic it has to be larger in size than ε₂ in both, and no such range is 0.05 eV wide. Within that stretch it comes nearest at 1.04 eV, where ε is −31 + 48i at 36° from a and 15 + 44i at 29° from c."]}, "run_times": {"this_property": ["r²SCAN single point with independent-particle optics (7 atoms, 384 k-points, 102 bands, k·p interpolation between the k-points): 2.2 min on 4 vCPUs (AMD EPYC)."]}}